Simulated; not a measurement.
{"formula": "YB", "space_group": "Cmcm", "property": "optical response and colour of a metal", "method": {"name": "r²SCAN+rVV10", "program": "dft", "known_error": "In our tests on 21 metals, its reflectance near 633 nm missed the measured one by 4 percentage points in the median, but by 19 to 28 in copper, TiN and AuAl₂, and in an earlier test by 38 in VN."}, "notes": ["The spectrum is that of independent particles, without local fields or spin–orbit coupling. The free electrons' damping isn't calculated, but taken as 0.1 eV. The transitions between bands are smeared by 0.1 eV, and their lifetimes, which would smooth peaks and dips, are left out.", "A reflectance is a flat surface's at normal incidence, and the colour is that of its mirror reflection in daylight. They and ε are means over polarisations. The film is free-standing and has that mean ε, and the sunlight is AM1.5G. The sphere is far smaller than the wavelength, and a value for a range is a mean over photon energy. The dip is the lowest clear local minimum from 390 to 750 nm, and its place is only rough.", "Local fields would change ε most for light polarised perpendicular to its layers.", "The lowest plasmon is taken as the first energy at which ε₁ rises through zero with an ε₂ under 2, or under 5 if that zero is sharp. The strongest peak of energy loss can lie far higher. Over 8 eV ε₁ often grazes zero, so the plasmon can be many eV wide, and another zero could have counted. Its energy hasn't been tested against measurement."], "values": {"unscreened_plasma_energy_of_free_electrons_eV": 4.55, "least_unscreened_plasma_energy_over_polarisations_eV": 3.59, "polarisation_of_plasmon_and_onset": "along c", "lowest_plasmon_eV": 14.85, "interband_onset_eV": null, "reflectance_percent": {"450 nm": 36, "550 nm": 43, "633 nm": 48, "650 nm": 49}, "permittivity_at_633_nm": {"ε1": -2.1, "ε2": 11}, "dip_in_reflectance": {"wavelength_nm": 400, "reflectance_percent": 30}, "interband_ε2": {"0.5 eV": 27, "0.75 eV": 19, "1 eV": 15, "1.25 eV": 19, "1.5 eV": 15, "2 eV": 10, "3 eV": 6.0, "5 eV": 5.2}, "plasmonic_quality_−ε1/ε2_at_633_nm": 0.19, "colour_CIELAB": {"L*": 73, "a*": 0, "b*": 9, "C*": 9}, "sunlight_absorbed_by_an_opaque_piece_percent": 47, "daylight_through_a_10_nm_film_percent": 42, "width_of_hyperbolic_range_eV": 0.0, "absorption_of_a_small_sphere_in_water_um2_per_um3": {"400 to 700 nm": 27, "700 to 1350 nm": 8.8}, "mean_interband_ε2_from_800_to_2500_nm": 18}, "structure": {"cell": {"a": 3.553, "b": 12.916, "c": 3.187}, "sites": [["Y", "4c", 0, 0.1254, 0.25], ["B", "4c", 0, 0.477, 0.25]], "relaxed_in": "r²SCAN+rVV10", "starting_structure": "a calculated one from the Alexandria database"}, "ground_state": {"method": "r²SCAN+rVV10", "program": "dft", "energy_above_hull_meV_per_atom": 28, "magnetic_order": "none"}, "notes_on_the_results": {"notes": ["The free electrons' plasma energy is 4.55 eV (3.6 along a, 4.0 along b and 5.8 along c). The plasmon is given for light polarised along c, where the crystal conducts best. That polarisation's ε₁ first rises through zero at 2.96 eV, but with an ε₂ of 7.9 that is too damped to count as a plasmon. The lowest zero that is sharp, or has little loss, is the plasmon at 14.85 eV.", "For light polarised along c, the ε₂ of the transitions between bands is already over 1 at 0.3 eV, the lowest energy that is looked at, so no onset is given. A clear window, in which it stays under 1 just above the plasmon, is looked for only where the plasmon lies under 5 eV.", "At 633 nm, by axis, ε is 1.9 + 11i along a, −2.9 + 7.1i along b and −5.3 + 15i along c. Depending on the polarisation, it reflects 40% along a, 48% along b and 57% along c, a contrast of 17 points.", "Between 0.5 and 5 eV, a small sphere of it in water absorbs with its most prominent peak at 2.74 eV, where its cross-section for each volume is 37 μm² per μm³ and ε is −2.1 + 7.2i for the polarisation that absorbs most. By 5 eV that cross-section has risen further, to 67. The sphere's plasmon needs ε₁ near −3.5 and a small ε₂.", "From 3.25 eV to 5.40 eV, ε₁ is negative for one polarisation and positive for another, and that is the widest of several such stretches. But to count as hyperbolic it has to be larger in size than ε₂ in both, and no such range is 0.05 eV wide. Within that stretch it comes nearest at 4.84 eV, where ε is 1.7 + 6.3i along a, 2.9 + 5.6i along b and −2.2 + 4.3i along c."]}, "run_times": {"this_property": ["r²SCAN+rVV10 single point with independent-particle optics (4 atoms, 768 k-points, 33 empty bands): 94 s on 4 vCPUs (AMD EPYC)."]}}